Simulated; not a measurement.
{"formula": "Ba3CaSb2O9", "space_group": "C2/c", "property": "band gap", "method": {"name": "HSE06, without phonons or spin–orbit coupling, but for the values that name the coupling", "program": "dft"}, "notes": ["The change that spin–orbit coupling makes to the gap is from HSE06 made self-consistent with it."], "values": {"band_gap_eV": 5.25, "gap_type": "direct", "valence_top_at": "Γ", "conduction_bottom_at": "Γ", "least_direct_gap_eV": 5.25, "band_gap_with_spin_orbit_eV": 5.26, "least_direct_gap_with_spin_orbit_eV": 5.26}, "structure": {"cell": {"a": 6.023, "b": 10.402, "c": 14.898, "beta": 92.04}, "sites": [["Ba", "4e", 0, 0.0066, 0.25], ["Ba", "8f", 0.0094, 0.3331, 0.5917], ["Ca", "4a", 0, 0, 0], ["Sb", "8f", 0.0201, 0.3339, 0.1544], ["O", "4e", 0, 0.4803, 0.25], ["O", "8f", 0.0448, 0.1729, 0.0914], ["O", "8f", 0.1939, 0.4111, 0.4285], ["O", "8f", 0.2165, 0.2624, 0.2632], ["O", "8f", 0.2217, 0.0888, 0.8964]], "relaxed_in": "r²SCAN", "starting_structure": "a measured one from the Crystallography Open Database"}, "ground_state": {"method": "r²SCAN", "program": "dft", "energy_above_hull_meV_per_atom": 0, "band_gap_eV": 4.25, "band_gap_with_spin_orbit_eV": 4.25, "magnetic_order": "none"}, "notes_on_the_results": {"on_the_method": {"known_error": "In our tests on crystals other than halides to which it gave 4 to 6 eV, HSE06 missed 14 measured band gaps by 0.4 eV on average, nearly always too narrow, and 28 edges of absorption by as much, either way."}}, "run_times": {"this_property": ["HSE06 single point with band energies (30 atoms, 12 k-points, bands at 2 k-points): 34 s on 16 vCPUs (AMD EPYC).", "HSE06 single point (30 atoms, 9 k-points): 12 s on 16 vCPUs (AMD EPYC).", "HSE06+SOC single point (30 atoms, 9 k-points): 92 s on 16 vCPUs (AMD EPYC).", "Together these used 37 vCPU-minutes."]}}